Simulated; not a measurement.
{"material": "amorphous SiO₂/largely crystalline HfO₂ with an oxide layer of 75% Be and 25% Sc", "family": "dipole layers between amorphous silica and largely crystalline hafnia", "design": {"dopant": "Sc", "codopant": "Be", "share": 75}, "added_cations_1e14_per_cm2": {"Be": 5.44, "Sc": 1.81}, "method": "Learned potentials made this structure. NEP89 quenched the two films, and PET-MAD relaxed them, and then, with every mass set to 25 u, melted the middle of the stack at 5000 K, held it at 3200 K for 4.5 ps, cooled it to 1400 K in 9 ps and then to 100 K, and relaxed it. r²SCAN at 500 eV (PAW, Γ point, dipole correction) then relaxed it for up to 12 steps, towards 0.12 eV/Å. Atoms tagged 0 stayed where the potentials put them, and those tagged 2 moved as one body. The undoped stacks' and crystalline oxides' values were calculated beforehand in the DFT code, with the same PAW files. A threshold shift is the vacuum step of a blank, which is the same stack with a layer of HfO₂, less this stack's.", "check_against_measurements": "This method missed its check: for six elements, differences between mean shifts were 0.32 V off, where 0.25 was allowed and predicting no change gives 0.44. That supports a large change's direction, and not its size. The other quantities are unchecked. No measured shift was compared for Be. Measured with Sc alone, in other stacks: −0.05 V for a whole film of its oxide, with fixed charge taken out (Adachi et al., ECS Transactions 11(4), 157, 2007).", "limits": "There is no silicon channel, gate metal or fixed charge, and the layer was put at the interface by hand. The potentials have no explicit long-range electrostatics. PET-MAD's energies favour large dipoles more than r²SCAN's do, so it probably exaggerates differences between layers. The slab's free faces can set its gap. The melt's height is fixed by an assumed volume for each oxide, which the added thickness mostly repeats.", "note": "This is one small glass. Its step scatters from glass to glass by 0.6 to 1.2 V, depending on the layer, so only the mean of many is a prediction. A state's shares are as the DFT code divides it among the atoms, and another division would give other shares.", "zero_of_the_shifts": "The blank only adds HfO₂ to HfO₂, which should shift nothing, yet its vacuum step lies 0.26 ± 0.05 V from that of the stack with no layer, for an unknown cause. So the zero of these shifts is unsure by about that much, and those from the blank were mostly more negative than the measured ones.", "threshold_shift_of_all_cells_V": {"mean": 0.051, "standard_error": 0.065, "cells": 128, "mean_from_the_stack_with_no_layer": 0.316}, "r2SCAN": {"vacuum_step_hafnia_less_silica_eV": -0.394, "slab_gap_eV": 4.463, "highest_filled_state_shares": {"O": 0.95, "Si": 0.0, "Hf": 0.05, "Be": 0.0, "Sc": 0.0}, "lowest_empty_state_shares": {"O": 0.4, "Si": 0.0, "Hf": 0.59, "Be": 0.0, "Sc": 0.01}, "threshold_shift_V": -0.995, "largest_force_left_eV_per_angstrom": 0.084, "dopants": {"Be": {"effective_coordination_number": 2.87, "oxygen_bond_angstrom": 1.537, "share_of_its_oxygens_on_Si": 0.69, "share_of_its_oxygens_on_Hf": 0.38}, "Sc": {"effective_coordination_number": 4.43, "oxygen_bond_angstrom": 2.067, "share_of_its_oxygens_on_Si": 0.7, "share_of_its_oxygens_on_Hf": 0.5}}, "Si_O_Si_bridges": 39, "oxygens_on_one_Si": 18, "O_O_bonds": 0}, "structure_from_the_learned_potentials": {"cell_angstrom": [10.5, 10.5, 28.0], "elements": "O O O Si O O Si Si O O O O O O Si O O Si Si O O O Si O O Si Si Si Si O O O Si Si O O O O O O O O O Si O Si O O O O O O Si Si Si O Si O Si O Si O O Si O Si Si O O O O O O O Hf O O O Hf O O O Hf O O O O Hf Hf Hf O Hf Hf Hf O Hf Hf O Hf O Hf Hf O O O Hf Hf O O O O O Hf O O O Hf O O O Hf Hf O Hf O Hf Hf O O O O O O O O O Hf O O O O O O O Be Be Be O Be O Be Sc O O Sc O O Be O O O", "tags": "00101011101100111000011000001111010101111000110011001100011111110000110021212221121112122211212111211121221221111212221222212111111222112222121211111111111111111", "positions_angstrom": [[1.993, 1.491, 8.979], [4.124, 2.274, 7.582], [4.389, 7.87, 12.706], [9.264, 4.665, 6.058], [8.814, 9.195, 10.367], [5.684, 2.677, 5.551], [4.752, 9.836, 9.63], [2.4, 5.019, 10.498], [0.352, 0.015, 11.541], [8.797, 4.752, 7.613], [8.551, 6.552, 10.825], [1.122, 5.745, 9.774], [2.145, 7.383, 8.043], [10.11, 0.345, 8.735], [7.18, 6.384, 10.0], [0.158, 5.746, 13.703], [3.172, 3.755, 9.82], [0.971, 0.713, 7.972], [4.201, 2.12, 5.977], [4.209, 0.537, 5.615], [8.827, 8.846, 6.068], [3.661, 2.215, 12.412], [10.346, 9.894, 10.167], [0.707, 1.694, 6.689], [6.186, 9.282, 6.047], [2.077, 8.446, 6.81], [9.853, 7.606, 6.378], [4.667, 9.713, 6.435], [4.781, 1.25, 11.801], [5.941, 6.708, 10.986], [7.317, 4.221, 12.118], [6.887, 5.004, 9.196], [0.854, 7.152, 9.007], [7.595, 2.785, 11.42], [7.365, 2.613, 7.682], [3.428, 6.134, 10.937], [4.688, 10.034, 8.024], [4.067, 8.452, 10.093], [2.747, 5.998, 13.945], [0.688, 8.466, 9.978], [5.136, 0.08, 12.938], [10.065, 7.369, 8.004], [2.804, 2.816, 5.404], [7.881, 3.848, 8.6], [4.145, 0.579, 10.453], [8.573, 1.764, 13.986], [1.689, 9.894, 7.414], [1.978, 3.761, 7.681], [8.602, 1.884, 12.326], [7.197, 7.62, 8.899], [3.549, 8.567, 6.134], [7.71, 10.076, 8.071], [4.472, 7.328, 11.2], [3.116, 0.366, 15.381], [2.926, 2.761, 8.549], [8.186, 3.61, 5.385], [1.425, 3.113, 6.295], [6.287, 9.751, 10.171], [9.845, 7.185, 13.944], [5.758, 5.247, 14.594], [7.504, 9.138, 9.334], [8.601, 3.312, 14.506], [6.142, 2.021, 11.352], [1.589, 5.065, 13.497], [9.304, 6.249, 5.641], [7.235, 2.443, 6.06], [7.643, 9.903, 6.46], [7.726, 0.898, 5.769], [8.32, 3.044, 9.96], [1.081, 9.942, 16.972], [0.268, 4.088, 5.725], [0.856, 7.983, 5.826], [8.203, 4.858, 22.562], [7.2, 1.056, 14.399], [1.659, 3.105, 22.186], [9.731, 3.088, 17.072], [8.201, 1.358, 22.558], [0.188, 10.106, 20.801], [9.574, 8.355, 21.088], [3.994, 1.319, 18.878], [6.744, 8.027, 18.137], [0.186, 3.107, 20.799], [5.092, 8.579, 17.052], [10.467, 8.245, 15.007], [9.277, 4.799, 18.99], [2.91, 10.113, 20.603], [4.026, 8.473, 18.866], [1.66, 10.106, 22.189], [1.66, 6.604, 22.182], [6.91, 6.605, 22.19], [4.091, 5.007, 18.99], [2.772, 3.181, 18.46], [4.326, 8.358, 21.085], [2.464, 10.152, 18.537], [2.954, 8.358, 22.555], [7.821, 10.072, 18.464], [7.932, 6.478, 18.531], [6.294, 10.219, 17.08], [6.907, 3.105, 22.187], [1.486, 8.32, 18.769], [8.067, 3.015, 18.391], [0.187, 4.908, 17.442], [0.511, 1.356, 22.615], [1.792, 3.827, 16.696], [2.954, 4.855, 22.553], [9.574, 1.356, 21.087], [10.432, 1.117, 17.018], [5.763, 8.359, 22.615], [5.436, 3.104, 20.797], [9.108, 10.026, 16.95], [6.722, 4.856, 18.315], [9.227, 8.32, 18.931], [5.511, 1.586, 17.283], [2.912, 6.607, 20.599], [1.463, 1.505, 18.427], [5.438, 6.607, 20.8], [4.321, 1.355, 21.087], [0.513, 4.858, 22.612], [2.505, 9.997, 14.161], [8.162, 10.106, 20.604], [6.909, 10.106, 22.187], [9.572, 4.856, 21.088], [8.204, 8.356, 22.56], [7.521, 4.866, 13.951], [0.513, 8.353, 22.613], [2.74, 6.659, 18.43], [10.496, 8.247, 17.223], [6.795, 1.389, 18.901], [9.236, 6.444, 17.009], [9.303, 1.238, 18.83], [4.108, 6.775, 16.8], [8.16, 6.606, 20.604], [0.188, 6.605, 20.793], [5.762, 4.856, 22.612], [3.552, 10.04, 16.783], [1.277, 6.607, 16.964], [4.325, 4.856, 21.083], [5.76, 1.355, 22.613], [2.907, 3.101, 20.6], [2.953, 1.357, 22.563], [4.455, 3.359, 17.3], [8.158, 3.109, 20.603], [7.005, 2.705, 16.772], [5.44, 10.107, 20.794], [5.766, 0.751, 14.263], [4.661, 9.139, 13.535], [1.964, 2.987, 15.474], [9.911, 0.915, 14.51], [9.155, 7.823, 11.322], [8.351, 6.65, 14.146], [5.221, 4.533, 18.019], [4.418, 6.628, 14.702], [9.943, 8.139, 12.604], [4.595, 1.124, 15.242], [0.49, 9.935, 13.531], [1.545, 4.893, 18.914], [1.827, 4.38, 11.925], [2.512, 3.052, 12.693], [5.048, 8.604, 14.983], [2.007, 1.502, 15.739], [1.8, 3.51, 14.039]]}, "structure_after_r2SCAN": {"cell_angstrom": [10.5, 10.5, 28.0], "elements": "O O O Si O O Si Si O O O O O O Si O O Si Si O O O Si O O Si Si Si Si O O O Si Si O O O O O O O O O Si O Si O O O O O O Si Si Si O Si O Si O Si O O Si O Si Si O O O O O O O Hf O O O Hf O O O Hf O O O O Hf Hf Hf O Hf Hf Hf O Hf Hf O Hf O Hf Hf O O O Hf Hf O O O O O Hf O O O Hf O O O Hf Hf O Hf O Hf Hf O O O O O O O O O Hf O O O O O O O Be Be Be O Be O Be Sc O O Sc O O Be O O O", "tags": "00101011101100111000011000001111010101111000110011001100011111110000110021212221121112122211212111211121221221111212221222212111111222112222121211111111111111111", "positions_angstrom": [[1.993, 1.491, 8.979], [4.124, 2.274, 7.582], [4.381, 7.889, 12.612], [9.264, 4.665, 6.058], [8.775, 9.137, 10.298], [5.684, 2.677, 5.551], [4.716, 9.833, 9.62], [2.361, 5.014, 10.457], [0.202, 0.036, 11.527], [8.797, 4.752, 7.613], [8.501, 6.499, 10.701], [1.083, 5.727, 9.728], [2.145, 7.383, 8.043], [10.11, 0.345, 8.735], [7.117, 6.365, 9.9], [-0.038, 5.744, 13.662], [3.173, 3.763, 9.806], [0.971, 0.713, 7.972], [4.201, 2.12, 5.977], [4.209, 0.537, 5.615], [8.827, 8.846, 6.068], [3.607, 2.295, 12.327], [10.293, 9.878, 10.148], [0.707, 1.694, 6.689], [6.186, 9.282, 6.047], [2.077, 8.446, 6.81], [9.853, 7.606, 6.378], [4.667, 9.713, 6.435], [4.7, 1.292, 11.736], [5.884, 6.695, 10.882], [7.125, 4.252, 12.039], [6.822, 4.985, 9.104], [0.854, 7.152, 9.007], [7.492, 2.821, 11.383], [7.365, 2.613, 7.682], [3.373, 6.14, 10.89], [4.688, 10.034, 8.024], [4.007, 8.452, 10.032], [2.512, 6.186, 13.741], [0.674, 8.469, 9.969], [5.024, 0.109, 12.867], [10.065, 7.369, 8.004], [2.804, 2.816, 5.404], [7.881, 3.848, 8.6], [4.089, 0.586, 10.4], [8.361, 1.858, 13.962], [1.689, 9.894, 7.414], [1.978, 3.761, 7.681], [8.484, 1.935, 12.311], [7.131, 7.615, 8.812], [3.549, 8.567, 6.134], [7.71, 10.076, 8.071], [4.428, 7.322, 11.12], [2.842, 0.484, 15.253], [2.926, 2.761, 8.549], [8.186, 3.61, 5.385], [1.425, 3.113, 6.295], [6.248, 9.717, 10.165], [9.65, 7.198, 13.83], [5.49, 5.339, 14.494], [7.451, 9.114, 9.301], [8.352, 3.415, 14.438], [6.069, 2.02, 11.248], [1.421, 5.135, 13.396], [9.304, 6.249, 5.641], [7.235, 2.443, 6.06], [7.643, 9.903, 6.46], [7.726, 0.898, 5.769], [8.302, 3.082, 9.97], [0.7, 10.087, 16.802], [0.268, 4.088, 5.725], [0.856, 7.983, 5.826], [7.756, 4.999, 22.403], [6.994, 1.124, 14.331], [1.212, 3.246, 22.027], [9.338, 3.22, 16.959], [7.754, 1.5, 22.399], [-0.259, 10.248, 20.642], [9.127, 8.497, 20.928], [3.572, 1.45, 18.714], [6.35, 8.187, 18.06], [-0.261, 3.249, 20.64], [4.734, 8.698, 16.961], [10.175, 8.319, 14.886], [8.844, 4.951, 18.831], [2.464, 10.254, 20.444], [3.611, 8.601, 18.723], [1.213, 10.247, 22.029], [1.213, 6.746, 22.023], [6.464, 6.747, 22.031], [3.665, 5.142, 18.822], [2.348, 3.307, 18.31], [3.879, 8.499, 20.925], [2.068, 10.292, 18.369], [2.507, 8.499, 22.395], [7.431, 10.207, 18.314], [7.524, 6.61, 18.378], [5.909, 10.36, 16.952], [6.46, 3.247, 22.028], [1.079, 8.463, 18.611], [7.659, 3.164, 18.23], [-0.218, 5.047, 17.304], [0.064, 1.498, 22.455], [1.374, 3.967, 16.562], [2.507, 4.997, 22.393], [9.127, 1.497, 20.928], [10.035, 1.246, 16.881], [5.316, 8.501, 22.456], [4.989, 3.246, 20.637], [8.723, 10.133, 16.806], [6.287, 5.023, 18.121], [8.822, 8.455, 18.783], [5.119, 1.735, 17.163], [2.465, 6.749, 20.439], [1.048, 1.636, 18.296], [4.991, 6.749, 20.641], [3.874, 1.497, 20.928], [0.066, 5.0, 22.453], [2.161, 10.154, 14.052], [7.715, 10.248, 20.444], [6.462, 10.248, 22.027], [9.125, 4.998, 20.928], [7.757, 8.497, 22.401], [7.255, 4.937, 13.864], [0.066, 8.495, 22.454], [2.337, 6.788, 18.278], [10.114, 8.388, 17.101], [6.379, 1.558, 18.757], [8.84, 6.593, 16.857], [8.873, 1.363, 18.668], [3.763, 6.889, 16.66], [7.713, 6.748, 20.445], [-0.259, 6.747, 20.634], [5.315, 4.997, 22.452], [3.199, 10.116, 16.632], [0.896, 6.731, 16.822], [3.878, 4.997, 20.923], [5.313, 1.497, 22.454], [2.46, 3.243, 20.44], [2.506, 1.499, 22.403], [4.037, 3.494, 17.137], [7.711, 3.251, 20.443], [6.61, 2.854, 16.606], [4.993, 10.248, 20.635], [5.561, 0.801, 14.225], [4.698, 9.145, 13.416], [1.734, 3.106, 15.409], [9.688, 1.043, 14.541], [9.092, 7.77, 11.207], [8.138, 6.697, 13.976], [4.787, 4.702, 17.828], [4.168, 6.734, 14.606], [9.849, 8.096, 12.48], [4.335, 1.195, 15.102], [0.235, 9.98, 13.51], [1.119, 5.026, 18.777], [1.733, 4.398, 11.855], [2.46, 3.123, 12.666], [4.851, 8.693, 14.894], [1.822, 1.65, 15.703], [1.73, 3.617, 13.975]]}, "run_times": ["melt and quench of 2 cells with the learned potential PET-MAD, 64 runs (161 atoms): 1,920 to 4,810 s each on 4 vCPUs (AMD EPYC, Intel Xeon).", "r²SCAN relaxation, 128 runs (161 atoms): 111 to 1,269 s each on 16 vCPUs (AMD EPYC, Intel Xeon).", "HSE06 single point, 4 runs (161 atoms): 605 to 812 s each on 16 vCPUs (AMD EPYC, Intel Xeon)."]}